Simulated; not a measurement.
{"formula": "MgHfO3", "space_group": "R3c", "property": "band gap under pressure", "method": {"name": "r²SCAN, from cells of slightly less and more volume with the shape and atoms relaxed, at 0 K", "program": "dft", "known_error": "In our tests of r²SCAN on nine mostly stiff crystals without moments, the gap's dE/d ln V was on average 1.0 eV from the measured one and its dE/dP 7 meV per GPa, though a soft crystal's error per GPa can be many times that."}, "notes": ["The slopes leave out spin–orbit coupling, which can change them.", "The remaining notes are on the crystal's structure and ground state.", "The gap in r²SCAN is typically 20 to 30% too narrow, by our tests."], "caution": "Some of these results are doubtful; see the notes after them.", "structure": {"cell": {"a": 5.262, "c": 14.206}, "sites": [["Mg", "6a", 0, 0, 0], ["Hf", "6a", 0, 0, 0.2106], ["O", "18b", 0.0345, 0.3618, 0.2739]], "relaxed_in": "r²SCAN", "starting_structure": "a calculated one, made by putting other elements into a structure from the Materials Project or the Crystallography Open Database and relaxing it with the learned potential PET-OMat"}, "values": {"gap_slope_with_pressure_meV_per_GPa": null, "gap_slope_with_log_volume_eV": null, "least_direct_gap_slope_with_log_volume_eV": -4.44, "hydrostatic_bulk_modulus_GPa": 171}, "ground_state": {"method": "r²SCAN", "program": "dft", "energy_above_hull_meV_per_atom": 32, "band_gap_eV": 5.91, "band_gap_with_spin_orbit_eV": 5.84, "magnetic_order": "none"}, "notes_on_the_results": {"notes": ["With 2% less and more volume (steps of 0.02 in ln V), and the shape and atoms relaxed, the pressure changes by +3.55 and −3.31 GPa, which is a bulk modulus of 171 GPa. Each 1% of volume changes a by 0.30% and c by 0.40%.", "The r²SCAN gap changes by +64 meV when squeezed and by −93 meV when stretched. Those make no single slope, as the bottom of the conduction bands moves to another k-point when squeezed. The squeezed side alone gives a dE/d ln V of −3.22 eV and the stretched side −4.63, and neither counts as a result.", "The least direct gap changes by +85 meV when squeezed and by −93 meV when stretched, so its dE/d ln V is −4.44 eV and its dE/dP is 25.9 meV per GPa."]}, "run_times": {"this_property": ["r²SCAN relaxation in a fixed cell, 5 runs (10 atoms, 7×7×7 k-mesh): from 8 s (3 steps) to 17 s (1 step) on 16 vCPUs, summing to 56 s.", "r²SCAN single point with band energies, 3 runs (10 atoms, 108 k-points): from 8 s (bands at 41 k-points) to 10 s (bands at 42 k-points) on 4 vCPUs (AMD EPYC), summing to 27 s.", "Together these used 17 vCPU-minutes."]}}